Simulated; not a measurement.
{"formula": "C24H16FeN10Se2", "space_group": "P-1", "property": "orbital make-up of the electronic states", "method": {"name": "r²SCAN+rVV10, with Löwdin's projections of the states", "program": "our DFT code", "known_error": "In our tests on 61 crystals, our DFT code and VASP agreed within 0.05 eV on a centre and 1 point on a share nine times in ten, but another choice of orbitals often changes a share by 10 to 60% of itself, and typically moves a centre by 0.1 eV, or by 0.3 for an early metal's d and 0.7 for a metal's p."}, "notes": ["Our DFT code projects the states on free atoms' orbitals, made orthogonal by Löwdin's method, and our own script averages over energy, so counts and shares are approximate.", "A shell's centre is the mean energy of the middle 80% of its filled states, over all its element's atoms, and its marks are the means around their 10% and 90% points. Its count includes its share of the bonds, so a formally empty shell has one too.", "What a shell has below the lowest energy that is counted, as in the 2s bands of N, O and F, is left out, so its count can be short.", "Energies are from the valence-band top, and states are counted down to −12 eV. A shell may have gaps between its marks, so its centre is a mean and needn't be a level. Weight in a distant band can pull a mark far out, and the centre too.", "The shares of the highest filled and the lowest empty state are means over any states that are degenerate with them. Those within 0.3 eV can differ, since a flatter band nearby can outweigh that state.", "The rest of the states lies in shells that aren't named, such as most elements' outer s, or in no orbital, as between the atoms. Most metals' empty p shells aren't projected on, so their neighbours' counts and shares take in part of that weight.", "These states are calculated without spin–orbit coupling, which would split Se 4p."], "caution": "The crystal's structure or ground state is in some doubt; see the notes after the results.", "structure": {"cell": {"a": 8.001, "b": 8.492, "c": 9.146, "alpha": 81.56, "beta": 71.43, "gamma": 74.87}, "sites": [["Fe", "1a", 0, 0, 0], ["C", "2i", 0.0075, 0.8003, 0.7435], ["C", "2i", 0.2309, 0.1687, 0.7273], ["C", "2i", 0.2913, 0.4814, 0.8731], ["C", "2i", 0.3449, 0.3538, 0.9713], ["C", "2i", 0.3557, 0.8337, 0.9854], ["C", "2i", 0.3811, 0.9549, 0.8588], ["C", "2i", 0.3934, 0.1907, 0.6225], ["C", "2i", 0.3987, 0.5126, 0.2674], ["C", "2i", 0.4204, 0.5487, 0.7535], ["C", "2i", 0.4446, 0.9097, 0.363], ["C", "2i", 0.4516, 0.0302, 0.2428], ["C", "2i", 0.4691, 0.71, 0.0512], ["N", "2i", 0.0034, 0.1343, 0.1484], ["N", "2i", 0.1745, 0.7137, 0.178], ["N", "2i", 0.1827, 0.8297, 0.0661], ["N", "2i", 0.2222, 0.0541, 0.845], ["N", "2i", 0.348, 0.6408, 0.1703], ["H", "2i", 0.1033, 0.2456, 0.7179], ["H", "2i", 0.1488, 0.5319, 0.8862], ["H", "2i", 0.2469, 0.3018, 0.0632], ["H", "2i", 0.289, 0.468, 0.3522], ["H", "2i", 0.3149, 0.8956, 0.4427], ["H", "2i", 0.3286, 0.1127, 0.2288], ["H", "2i", 0.3754, 0.6498, 0.6776], ["H", "2i", 0.3892, 0.2873, 0.5316], ["Se", "2i", 0.02, 0.6969, 0.5834]], "relaxed_in": "r²SCAN+rVV10", "starting_structure": "a measured one from the Crystallography Open Database"}, "values": {"filled_shells": {"Fe 3d": {"electrons_per_atom": 6.5, "centre_eV": -1.18, "lower_mark_eV": -5.8, "upper_mark_eV": -0.1}, "C 2p": {"electrons_per_atom": 2.5, "centre_eV": -6.03, "lower_mark_eV": -9.5, "upper_mark_eV": -2.7}, "N 2p": {"electrons_per_atom": 3.1, "centre_eV": -5.83, "lower_mark_eV": -9.5, "upper_mark_eV": -2.6}, "H 1s": {"electrons_per_atom": 0.6, "centre_eV": -7.11, "lower_mark_eV": -9.8, "upper_mark_eV": -4.8}, "Se 4p": {"electrons_per_atom": 4.3, "centre_eV": -2.03, "lower_mark_eV": -6.1, "upper_mark_eV": -0.5}}, "shares_within_0.3_eV_of_the_valence_band_top_percent": {"Fe 3d": 59, "Se 4p": 24, "C 2p": 10, "N 2p": 6, "the rest": 1}, "shares_within_0.3_eV_of_the_conduction_band_bottom_percent": {"C 2p": 67, "N 2p": 27, "Fe 3d": 2, "Se 4p": 1, "the rest": 3}, "shares_of_the_highest_filled_state_percent": {"Fe 3d": 60, "Se 4p": 25, "C 2p": 9, "N 2p": 6, "the rest": 1}, "shares_of_the_lowest_empty_state_percent": {"C 2p": 64, "N 2p": 32, "Se 4p": 2, "the rest": 3}}, "ground_state": {"method": "r²SCAN+rVV10", "program": "our DFT code", "energy_above_hull_meV_per_atom": 263, "magnetic_order": "none"}, "notes_on_the_results": {"notes": ["The remaining notes are on the crystal's structure and ground state.", "In our tests on crystals of molecules, so narrow a gap in r²SCAN+rVV10 was typically 40 to 50% narrower than HSE06's."]}, "run_times": {"this_property": ["Our DFT code, r²SCAN+rVV10 single point with density of states (53 atoms, 36 k-points, 392-point k-mesh for the density of states): 4.2 min on 16 vCPUs (Intel Xeon)."]}}